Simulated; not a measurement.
{"formula": "MnAl", "space_group": "P4/mmm", "property": "pair of antisites", "of": {"defect": "Al and Mn on each other's sites", "charge": 0}, "method": {"name": "r²SCAN supercell, relaxed in a fixed cell", "program": "dft", "known_error": "It wasn't checked against measurement; in seven tests a larger cell changed it by up to 0.34 eV, and may change it by more where the two atoms aren't neighbours or leave their sites."}, "notes": ["Two nearby atoms of unlike elements, from among Al and Mn, were exchanged in an antiferromagnetic supercell of 64 atoms that repeats every 10.6 Å, and all atoms were relaxed in the fixed cell.", "The remaining notes are on the crystal's structure and ground state.", "r²SCAN can give a metal moments that are too large, or that the real one lacks, and can choose the wrong order.", "r²SCAN's large moments on Mn made several metals' volumes over 5% too large in our tests."], "values": {"energy_to_exchange_two_nearby_atoms_eV": 1.11}, "structure": {"cell": {"a": 2.786, "c": 3.578}, "sites": [["Mn", "1a", 0, 0, 0], ["Al", "1d", 0.5, 0.5, 0.5]], "relaxed_in": "r²SCAN", "starting_structure": "a calculated one from the Materials Project"}, "ground_state": {"method": "r²SCAN", "program": "dft", "energy_above_hull_meV_per_atom": 0, "magnetic_order": "antiferromagnetic"}, "notes_on_the_results": {"notes": ["The pair is Al–Mn (2.66 Å), whose exchange takes 1.11 eV.", "The mean distance to the atoms that were nearest to each site goes from 2.70 to 2.70 Å with Mn on Al's site and from 2.70 to 2.72 Å with Al on Mn's site.", "The exchanged atoms' moments: Mn +3.5 μB, against +3.2 on its own site. Each is counted in a sphere whose size follows the atom's shortest bond, so part of a change can come from that. It has a net moment of 0.43 μB.", "A learned potential (PET-OMat) gave DFT its first guess, and found no other low minimum by pushing the atoms around this pair, leaving aside any in which it goes back."]}, "run_times": {"this_property": ["The learned potential PET-OMat, relaxations of a supercell with an antisite pair (64 atoms, 1 defect position): 26 s on 16 vCPUs (AMD EPYC).", "r²SCAN relaxation in a fixed cell, 2 runs (64 atoms, 16 k-points, spin-polarised, 4 steps): 5.0 to 11 min each on 16 vCPUs (AMD EPYC).", "r²SCAN single point (64 atoms, 16 k-points, spin-polarised): 95 s on 16 vCPUs (AMD EPYC).", "r²SCAN single point, 2 runs (4 atoms, spin-polarised): 4 s (256 k-points) and 23 s (3,072 k-points) on 4 vCPUs (AMD EPYC).", "r²SCAN single point (64 atoms, 192 k-points, spin-polarised): 12 min on 32 vCPUs (AMD EPYC).", "Together these used 11 vCPU-hours.", "Its runs, timed or not, include those on the perfect crystal."]}}